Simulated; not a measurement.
{"formula": "K2EuGeSe5", "space_group": "P2_1/c", "property": "relaxed structure and ground state", "method": {"name": "r²SCAN0", "program": "our DFT code", "in_general": "The crystal is relaxed with density functional theory in our DFT code, a plane-wave PAW code, using r²SCAN0, a hybrid of r²SCAN with a quarter of exact exchange, with spin. DFT starts from a learned potential's guess (PET-MAD or PET-OMat) where that lies near the starting structure, and from the starting structure too where the guess goes far. A few collinear magnetic orders are tried wherever a moment survives, and the relaxation keeps the starting symmetry unless such an order lowers it. All this is at 0 K, for perfectly ordered crystals, without zero-point energy, spin–orbit coupling, a Hubbard U or long-range dispersion forces. Here r²SCAN relaxes each crystal first and searches its magnetic orders. r²SCAN0 then relaxes it again on a coarser k-mesh, and its energy is corrected to the usual mesh by the change that r²SCAN shows between the two. In HSE06, where we tested it, that leaves an error of about 2 meV per atom in an insulator, and up to 20 in a metal. Where both functionals give a crystal no moments and a gap of over 0.15 eV, and r²SCAN shows that the coarser mesh displaces its structure, that is corrected in the same way.", "caveats": ["With divalent europium a hybrid's gap can depend on the code. In HSE06, on the same structures of 18 such crystals, VASP's gap was 6 to about 75% narrower than that of our DFT code, with a median of 13%. The difference was mostly about 0.2 eV, so it matters most in narrow gaps. Our DFT code is probably nearer to HSE06's own result, since its all-electron and PAW gaps agreed within 3% in three such crystals, though no independent code has confirmed that."]}, "notes": ["Eu's 4f electrons are in the valence. Functionals often place such levels poorly, and we haven't tested r²SCAN0 on them."], "structure": {"cell": {"a": 11.841, "b": 10.01, "c": 8.946, "beta": 91.33}, "sites": [["K", "4e", 0.0524, 0.1999, 0.0373], ["K", "4e", 0.1997, 0.5538, 0.8757], ["Eu", "4e", 0.482, 0.2281, 0.1099], ["Ge", "4e", 0.2527, 0.0224, 0.7914], ["Se", "4e", 0.0708, 0.5122, 0.1944], ["Se", "4e", 0.2467, 0.6294, 0.4988], ["Se", "4e", 0.2865, 0.2422, 0.8627], ["Se", "4e", 0.402, 0.5345, 0.1381], ["Se", "4e", 0.4064, 0.5687, 0.655]], "relaxed_in": "r²SCAN0", "starting_structure": "a measured one from the Crystallography Open Database", "before_relaxation": {"space_group": "P2_1/c", "cell": {"a": 11.806, "b": 9.963, "c": 8.946, "beta": 91.19}, "sites": [["K", "4e", 0.0559, 0.1995, 0.0395], ["K", "4e", 0.1978, 0.5559, 0.8743], ["Eu", "4e", 0.4837, 0.2306, 0.1053], ["Ge", "4e", 0.253, 0.0207, 0.7908], ["Se", "4e", 0.0697, 0.5143, 0.1945], ["Se", "4e", 0.2468, 0.6306, 0.5004], ["Se", "4e", 0.2878, 0.2446, 0.8572], ["Se", "4e", 0.4037, 0.5381, 0.1352], ["Se", "4e", 0.4079, 0.566, 0.6589]]}}, "values": {"volume_Å3_per_atom": 29.44, "density_g_per_cm3": 4.37, "formation_energy_eV_per_atom": -1.259, "band_gap_eV": 2.99, "least_direct_gap_eV": 3.01, "magnetic_order": "ferromagnetic", "net_spin_moment_μB_per_formula_unit": 7.0, "largest_atomic_spin_moment_μB": 6.95}, "measured": ["Measured at 167 K: a = 11.806 Å, b = 9.963 Å, c = 8.946 Å and β = 91.19° (Evenson and Dorhout, Inorganic Chemistry, 2001; COD 4319633). The relaxed volume is 0.8% larger. In the measured cell, the relaxed fractional coordinates put every atom within 0.06 Å of its measured place."], "notes_on_the_results": {"notes": ["Relaxed K₂EuGeSe₅: space group P2_1/c, 36 atoms in the primitive cell, 29.44 Å³ per atom, 4.37 g/cm³", "Neighbours: K1 has 8 Se at 3.24 to 4.04 Å, 1 Ge at 3.72 Å and 1 K at 3.96 Å. K2 has 7 Se at 3.18 to 3.51 Å. Eu has 9 Se at 3.13 to 3.55 Å. Ge has 4 Se (1 at 2.32, 2 at 2.33 and 1 at 2.40 Å) [GeSe₄ tetrahedron, angles 99 to 117°]. Se1 has 1 Ge at 2.33 Å and 6 K at 3.29 to 3.82 Å. Se2 has 1 Ge at 2.40 Å, 1 Se at 2.40 Å (Ge–Se–Se 105°), 4 K at 3.40 to 4.04 Å and 1 Eu at 3.52 Å. Se3 has 1 Ge at 2.32 Å, 2 Eu at 3.17 and 3.29 Å and 3 K (1 at 3.24, 1 at 3.29 and 1 at 4.02 Å). Se4 has 1 Ge at 2.33 Å, 3 Eu (1 at 3.22, 1 at 3.25 and 1 at 3.55 Å) and 1 K at 3.32 Å. Se5 has 1 Se at 2.40 Å, 3 Eu (1 at 3.13, 1 at 3.17 and 1 at 3.19 Å) and 1 K at 3.18 Å.", "DFT ends in this structure both from the starting structure and from a learned potential's guess. Those two relaxations were in r²SCAN, from whose result r²SCAN0 went on.", "Formation energy: −1.259 eV per atom, from bcc K (space group Im-3m), distorted bcc Eu (space group Cmme, antiferromagnetic in the lowest state that our search found in r²SCAN0), Ge (space group Fd-3m) and trigonal Se (space group P3_121).", "Magnetism: ferromagnetic, with a net moment of 7.00 μB per formula unit (μ₀M = 0.308 T). The moments within atomic spheres, whose radii are about 0.4 of each atom's shortest bond and so grow with it, are Eu 6.95 μB. This order is the lowest that a search in r²SCAN found from 13 collinear starts. r²SCAN0 didn't give both parallel and opposed spins in states that can be compared, so no energy between orders is given. In r²SCAN itself, the best order with opposed spins lies within 0.1 meV per Eu of parallel spins.", "r²SCAN had relaxed the crystal to 29.21 Å³ per atom.", "Band gap (r²SCAN0): 2.99 eV, indirect, from the zone-boundary point k = (0.5, 0.5, 0) to a point near k = (0.19, 0, 0.26). Both edges belong to the majority spin. The least direct gap within one spin is 3.01 eV, at a point near k = (0.19, 0, 0.26). On this structure r²SCAN's gap is 0.40 eV, and direct. Here k is in the reciprocal axes of the conventional cell."]}, "run_times": {"this_calculation": ["The learned potential PET-OMat, first guess at the structure, which DFT may not use (36 atoms): 11 s on 4 vCPUs (Intel Xeon).", "Our DFT code, r²SCAN single point, 25 runs (spin-polarised): from 14 s (36 atoms, 12 k-points, light settings) to 3.8 min (72 atoms, 24 k-points) on 16 vCPUs, summing to 27 min.", "Our DFT code, r²SCAN single point (36 atoms, 2 k-points, spin-polarised): 27 s on 4 vCPUs (AMD EPYC).", "Our DFT code, r²SCAN relaxation, 2 runs (36 atoms, spin-polarised): 83 s (12 k-points, 9 steps) and 3.1 min (24 k-points, 10 steps) on 16 vCPUs.", "Our DFT code, r²SCAN0 single point (36 atoms, 2 k-points, spin-polarised): 1.9 min on 16 vCPUs (Intel Xeon).", "Our DFT code, r²SCAN0 single point (36 atoms, 4 k-points, spin-polarised): 48 s on 32 vCPUs (AMD EPYC).", "Our DFT code, PBEsol+U single point (36 atoms, 4 k-points, spin-polarised): 95 s on 4 vCPUs (Intel Xeon).", "Our DFT code, r²SCAN0 single point (36 atoms, 2 k-points, spin-polarised): 13 min on 16 vCPUs (AMD EPYC).", "Our DFT code, r²SCAN0 relaxation (36 atoms, 2 k-points, spin-polarised, 10 steps): 5.1 min on 16 vCPUs (AMD EPYC).", "Our DFT code, r²SCAN single point with band energies, 3 runs (36 atoms, 40 k-points, spin-polarised): from 81 s (bands at 20 k-points) to 3.1 min (bands at 71 k-points) on 16 vCPUs, summing to 6.5 min.", "Our DFT code, r²SCAN0 single point with band energies (36 atoms, 4 k-points, bands at 1 k-point, spin-polarised): 2.2 min on 32 vCPUs (Intel Xeon).", "Together these used 17 vCPU-hours."]}}